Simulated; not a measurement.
{"material": "Ru₂B₃ on 4H-SiC(0001)", "family": "contacts to silicon carbide", "design": {"semiconductor": "4H-SiC", "face": "(0001)", "contact": "Ru2B3"}, "name": "Ru₂B₃ on 4H-SiC(0001)", "semiconductor": "4H-SiC", "semiconductor_face": "(0001)", "contact": "Ru2B3", "contact_structure": "relaxed from COD 1510952", "contact_space_group": "P6_3/mmc", "spin": "none, so any magnetic order is left out", "terminating_element": null, "segregated_element": null, "method": "Periodic cells of alternating semiconductor and contact, each with two interfaces and its own orientation of the contact, which takes the strain. The learned potential PET-MAD chose each cell's endings and arrangement. Our DFT code then relaxed all but the semiconductor's middle in r²SCAN (PAW, 480 eV). A barrier joins r²SCAN's Fermi level to the bulk's HSE06 band edges through the electrostatic potential in that middle, with spin–orbit coupling in the valence edge. It is the named face's, and the interface energy is the mean of that face's and the opposite one's. The interface energy is against the bulk semiconductor and the strained contact, whose strain energy is the learned potential's, at the chemical potentials given, which are in the middle of any range that is left free, and against the pure element for any added atoms. That with no reservoir has each cell at the potentials that favour it least, of those that the two crystals allow. A relaxation has settled once its forces are under 0.12 eV/Å and the next step promises under 0.03 eV, or once they are under 0.35 eV/Å and two steps have gained under 0.03 eV.", "check_against_measurements": {"summary": "This method failed its comparison with measurements on such contacts. Against 8 published barriers of cleanly laid or reacted contacts on bare 6H-SiC, it was 0.39 eV off (root mean square), and 0.18 eV too high on average. Seven more, on oxygen-covered 3C-SiC, were 0.71 eV too low. Over all 15, the difference between two contacts was 0.51 eV off, which is worse than the 0.41 eV of predicting none, and had the right sign in only 12 of 23 pairs that differ by 0.2 eV or more. Most compounds, and interface energies, are unchecked. The calculated gaps are 0.11 to 0.14 eV under the measured ones in Hara's thesis (Kyoto University). So these values are this method's, and aren't known to be a real contact's.", "properties": {}}, "notes": ["with one cell, the barrier is that of the arrangement found, and another search could give a different one", "on this polar face the barrier is rough, as the potential's slope in the semiconductor's middle is followed in a straight line to the face", "every interface is clean and at 0 K; the search lets the outer 3 to 4 Å of each crystal mix, which for a reactive metal can take up most or all of the contact, as that may be only 11 Å thick", "the search is short and can miss the lowest arrangement, and the barriers have no image lowering or band bending", "the k-mesh is shifted to leave out the zone's centre, so states at a band's very edge aren't sampled; a negative barrier means that the Fermi level lies in the band, and its size is rough", "VASP supplied the band edges' small steps from the k-mesh to the true extrema, and the spin–orbit shift", "the search could add or remove outer atoms, so the element that meets the contact needn't be the one that usually ends this face"], "caution": "Some of these results are doubtful; see the notes after them.", "electron_barrier_eV": 0.0, "hole_barrier_eV": 3.14, "hse06_band_gap_eV": 3.14, "interface_energy_J_per_m2": 1.03, "interface_energy_with_no_reservoir_J_per_m2": 1.82, "values_are": "means over the cells", "cells_without_a_result": 0, "barrier_standard_error_eV": 0.27, "barrier_standard_error_is": "from the 0.27 eV by which such a contact's cells usually scatter", "chemical_potentials_against_the_elements_eV": {"Si": -0.36, "C": -0.36, "Ru": -0.45, "B": -0.3}, "cells": [{"contact_face": "(0001)", "contact_strains_percent": [5.7, 5.7], "area_angstrom2": 24.6, "formula": "C24B27Ru21Si27", "electron_barrier_eV": 0.0, "hole_barrier_eV": 3.14, "interface_energy_J_per_m2": 1.03, "rough_electron_barrier_at_the_opposite_face_eV": 1.17, "k_mesh": [6, 6, 1], "largest_force_eV_per_angstrom": 0.029, "relaxation_settled": true, "thickest_mixed_layer_angstrom": 0.0, "contact_atoms": 48, "contact_atoms_over_3.6_angstrom_from_the_semiconductors": 36, "structure_from_the_learned_potential": {"lattice_angstrom": [[0.0, 5.327, 0.0], [-4.614, -2.664, 0.0], [0.002, -1.78, 42.336]], "species": ["Ru", "Ru", "Ru", "B", "B", "B", "Ru", "Ru", "Ru", "Si", "Si", "Si", "C", "C", "C", "Si", "Si", "Si", "C", "C", "C", "Si", "Si", "Si", "C", "C", "C", "Si", "Si", "Si", "C", "C", "C", "Si", "Si", "Si", "C", "C", "C", "Si", "Si", "Si", "C", "C", "C", "Si", "Si", "Si", "C", "C", "C", "Si", "Si", "Si", "C", "C", "C", "Si", "Si", "Si", "Ru", "Ru", "Ru", "B", "B", "B", "B", "B", "B", "Ru", "Ru", "Ru", "B", "B", "B", "Ru", "Ru", "Ru", "B", "B", "B", "B", "B", "B", "Ru", "Ru", "Ru", "B", "B", "B", "Ru", "Ru", "Ru", "B", "B", "B", "B", "B", "B"], "cartesian_positions_angstrom": [[-1.54, 0.886, -14.089], [-3.077, 3.549, -14.089], [-4.615, 0.886, -14.089], [-4.614, -0.887, -12.704], [-1.538, -0.887, -12.704], [-3.076, 1.777, -12.704], [-3.075, -1.777, -11.32], [-1.537, 0.887, -11.32], [-4.613, 0.887, -11.32], [-3.073, 1.773, -9.746], [-1.535, 4.437, -9.746], [-4.611, -0.89, -9.746], [-3.075, 1.773, -7.875], [-1.537, 4.437, -7.875], [-4.613, -0.89, -7.875], [-4.613, 0.886, -7.237], [-3.075, 3.549, -7.237], [-1.537, 0.886, -7.237], [-1.537, 0.887, -5.355], [-3.075, -1.776, -5.355], [-4.613, 0.887, -5.355], [-4.613, -0.889, -4.716], [-1.537, 4.439, -4.716], [-3.075, 1.775, -4.716], [-4.614, -0.888, -2.836], [-1.538, 4.44, -2.836], [-3.076, 1.776, -2.836], [-3.076, 0.0, -2.205], [0.0, 0.0, -2.205], [-1.538, 2.664, -2.205], [-3.076, 0.0, -0.312], [0.0, 0.0, -0.312], [-1.538, 2.664, -0.312], [-4.614, -0.888, 0.312], [-1.538, 4.44, 0.312], [-3.076, 1.776, 0.312], [-4.614, -0.888, 2.199], [-1.538, 4.44, 2.199], [-3.076, 1.776, 2.199], [-1.538, 0.888, 2.83], [-3.076, -1.776, 2.83], [-4.614, 0.888, 2.83], [-1.537, 0.889, 4.733], [-3.075, -1.775, 4.733], [-4.613, 0.889, 4.733], [-4.613, -0.887, 5.343], [-1.537, 4.44, 5.343], [-3.075, 1.777, 5.343], [-3.075, 1.777, 7.25], [-4.613, -0.886, 7.249], [-1.537, 4.441, 7.249], [-4.613, 2.666, 7.859], [-1.537, 2.666, 7.859], [-3.075, 0.001, 7.86], [-4.616, 2.664, 9.778], [-1.54, 2.665, 9.778], [-3.079, 0.001, 9.779], [-3.077, 1.777, 10.402], [-4.615, -0.887, 10.402], [-1.539, 4.441, 10.402], [-4.614, 2.661, 12.257], [-1.539, 2.662, 12.257], [-3.077, -0.002, 12.257], [-4.615, -0.891, 13.589], [-3.077, 1.773, 13.589], [-1.539, 4.437, 13.589], [-4.614, 2.658, 14.363], [-1.538, 2.658, 14.363], [-3.076, -0.005, 14.363], [-3.076, 1.77, 15.716], [-4.614, -0.894, 15.716], [-1.538, 4.434, 15.716], [-1.537, 2.66, 17.104], [-3.075, -0.004, 17.104], [-4.613, 2.66, 17.104], [-3.074, 1.771, 18.479], [-4.612, -0.893, 18.479], [-1.536, 4.435, 18.479], [-1.537, 2.66, 19.844], [-3.074, -0.003, 19.844], [-4.612, 2.66, 19.844], [-3.075, 1.774, 20.619], [-4.613, -0.89, 20.619], [-1.537, 4.437, 20.619], [-1.537, 2.66, 21.982], [-3.075, -0.004, 21.982], [-4.613, 2.66, 21.982], [-3.074, 1.773, 23.362], [-4.612, -0.891, 23.362], [-1.536, 4.437, 23.362], [-1.538, 2.66, 24.742], [-3.076, -0.004, 24.742], [-4.614, 2.66, 24.742], [-3.076, 1.771, 26.103], [-4.614, -0.892, 26.103], [-1.538, 4.435, 26.103], [-1.538, 2.658, 26.883], [-3.076, -0.006, 26.883], [-4.614, 2.658, 26.883]]}, "structure_relaxed_in_r2scan": {"lattice_angstrom": [[0.0, 5.327, 0.0], [-4.614, -2.664, 0.0], [-0.003, -1.777, 42.213]], "species": ["Ru", "Ru", "Ru", "B", "B", "B", "Ru", "Ru", "Ru", "Si", "Si", "Si", "C", "C", "C", "Si", "Si", "Si", "C", "C", "C", "Si", "Si", "Si", "C", "C", "C", "Si", "Si", "Si", "C", "C", "C", "Si", "Si", "Si", "C", "C", "C", "Si", "Si", "Si", "C", "C", "C", "Si", "Si", "Si", "C", "C", "C", "Si", "Si", "Si", "C", "C", "C", "Si", "Si", "Si", "Ru", "Ru", "Ru", "B", "B", "B", "B", "B", "B", "Ru", "Ru", "Ru", "B", "B", "B", "Ru", "Ru", "Ru", "B", "B", "B", "B", "B", "B", "Ru", "Ru", "Ru", "B", "B", "B", "Ru", "Ru", "Ru", "B", "B", "B", "B", "B", "B"], "cartesian_positions_angstrom": [[-1.539, 0.888, -14.058], [-3.077, 3.552, -14.058], [-4.614, 0.888, -14.058], [-4.616, -0.887, -12.68], [-1.541, -0.887, -12.68], [-3.078, 1.777, -12.68], [-3.077, -1.775, -11.304], [-1.539, 0.888, -11.304], [-4.615, 0.888, -11.304], [-3.077, 1.776, -9.756], [-1.539, 4.44, -9.756], [-4.614, -0.888, -9.756], [-3.075, 1.776, -7.867], [-1.538, 4.439, -7.867], [-4.614, -0.888, -7.867], [-4.614, 0.888, -7.25], [-3.076, 3.552, -7.25], [-1.538, 0.888, -7.25], [-1.538, 0.888, -5.348], [-3.076, -1.776, -5.348], [-4.614, 0.888, -5.348], [-4.614, -0.888, -4.73], [-1.538, 4.44, -4.73], [-3.076, 1.776, -4.73], [-4.614, -0.888, -2.836], [-1.538, 4.44, -2.836], [-3.076, 1.776, -2.836], [-3.076, 0.0, -2.205], [0.0, 0.0, -2.205], [-1.538, 2.664, -2.205], [-3.076, 0.0, -0.312], [0.0, 0.0, -0.312], [-1.538, 2.664, -0.312], [-4.614, -0.888, 0.312], [-1.538, 4.44, 0.312], [-3.076, 1.776, 0.312], [-4.614, -0.888, 2.199], [-1.538, 4.44, 2.199], [-3.076, 1.776, 2.199], [-1.538, 0.888, 2.83], [-3.076, -1.776, 2.83], [-4.614, 0.888, 2.83], [-1.537, 0.888, 4.734], [-3.076, -1.776, 4.734], [-4.614, 0.888, 4.734], [-4.613, -0.888, 5.358], [-1.538, 4.439, 5.358], [-3.075, 1.775, 5.357], [-3.075, 1.776, 7.258], [-4.613, -0.888, 7.258], [-1.537, 4.44, 7.258], [-4.613, 2.663, 7.885], [-1.537, 2.664, 7.885], [-3.075, 0.0, 7.885], [-4.614, 2.663, 9.772], [-1.538, 2.663, 9.772], [-3.076, -0.001, 9.772], [-3.076, 1.775, 10.417], [-4.614, -0.889, 10.417], [-1.538, 4.439, 10.417], [-4.616, 2.663, 12.151], [-1.54, 2.663, 12.151], [-3.078, -0.001, 12.151], [-4.614, -0.889, 13.507], [-3.076, 1.774, 13.507], [-1.538, 4.438, 13.507], [-4.615, 2.662, 14.31], [-1.539, 2.662, 14.31], [-3.077, -0.001, 14.31], [-3.078, 1.775, 15.63], [-4.616, -0.889, 15.63], [-1.54, 4.439, 15.63], [-1.544, 2.665, 17.026], [-3.082, 0.001, 17.026], [-4.62, 2.665, 17.026], [-3.08, 1.776, 18.394], [-4.618, -0.888, 18.394], [-1.542, 4.439, 18.394], [-1.542, 2.663, 19.736], [-3.08, -0.0, 19.736], [-4.618, 2.663, 19.736], [-3.079, 1.775, 20.553], [-4.617, -0.889, 20.553], [-1.541, 4.438, 20.553], [-1.54, 2.662, 21.892], [-3.078, -0.002, 21.892], [-4.616, 2.662, 21.892], [-3.076, 1.773, 23.277], [-4.614, -0.891, 23.277], [-1.538, 4.437, 23.277], [-1.539, 2.662, 24.654], [-3.077, -0.002, 24.654], [-4.615, 2.662, 24.654], [-3.078, 1.774, 25.999], [-4.616, -0.89, 25.999], [-1.54, 4.438, 25.999], [-1.54, 2.662, 26.811], [-3.078, -0.002, 26.811], [-4.616, 2.662, 26.811]]}}], "notes_on_the_results": {"notes": ["at electron barriers under 0.06 eV the Fermi level is inside r²SCAN's own conduction band, whose electrons may hold the barrier up", "the search could add or remove atoms at the chemical potentials given, as if from a reservoir, and the interface energy includes what that gained; had the two crystals been their only source, with pure elements left over, the same cells would give 1.82 J/m², or less if those elements reacted in turn"]}, "run_times": ["structure search with the learned potential PET-MAD, 3 runs (99 to 233 atoms): 483 to 1,286 s each on 16 vCPUs (Intel Xeon).", "r²SCAN relaxation in our DFT code (99 atoms): 152 s on 16 vCPUs (AMD EPYC).", "r²SCAN single point in our DFT code (99 atoms): 279 s on 16 vCPUs (AMD EPYC)."]}